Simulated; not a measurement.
{"formula": "Tl4BiCl7", "space_group": "C2/m", "property": "relaxed structure and formation energy", "method": {"name": "r²SCAN+rVV10", "program": "dft", "known_error": "On layered crystals in our tests, it missed measured formation enthalpies by 0.08 eV per atom and volumes by 1.9% on average. Its competing phases and elements may have used any of our builds. Put on one zero, their energies agreed within 0.13 meV per atom in nine of ten, but about one magnetic run in fifty ended in another state."}, "notes": ["The values with spin–orbit coupling rest on a further run, with no atom moved. All the others leave it out. In our tests on four compounds of Pb, formation energies lay 0.12 eV per atom below measured enthalpies on average without the coupling, and 0.03 below with it.", "The hull is built from a list of measured and predicted phases of these elements, in the same method. Most of those were relaxed by a learned potential and then loosely by DFT, which in a few left the potential's cell as it was.", "Without spin–orbit coupling, which lowers free atoms of Tl, Pb, Bi and Po, the cohesive energy is too high.", "A label such as Tl1 counts that element's sites, in the structure's order.", "The formation energy is relative to hcp Tl, rhombohedral Bi and Cl₂ molecules.", "Our list of phases has no other structure of this formula, so none was compared.", "Without spin–orbit coupling, the gap in r²SCAN+rVV10 of a compound of Pb, Bi or Po can be far wider than the real one, as it is in PbTe and Bi₂Te₃.", "With spin–orbit coupling a gap in r²SCAN+rVV10 is usually too narrow, so it needn't be nearer the real one than the gap without."], "values": {"formation_energy_eV_per_atom": -1.192, "energy_above_hull_meV_per_atom": 64, "cohesive_energy_eV_per_atom": 2.95, "band_gap_eV": 2.09, "gap_is_direct": false, "least_direct_gap_eV": 2.12, "density_g_per_cm3": 5.8, "volume_Å3_per_atom": 30.43, "magnetic_order": "none", "formation_energy_with_spin_orbit_eV_per_atom": -1.098, "band_gap_with_spin_orbit_eV": 1.57, "least_direct_gap_with_spin_orbit_eV": 1.61, "dimensions_of_bonding": 2, "is_polar": false, "nearest_neighbours_Å": {"Bi–Cl": 2.68, "Tl–Cl": 2.79}, "neighbours": {"Tl1": "6 Cl (3 at 3.05 to 3.06 and 3 at 3.65 to 3.67 Å) [3 more Cl at 3.88 to 3.93 Å]", "Tl2": "5 Cl (1 at 2.79, 2 at 3.25 and 2 at 3.29 Å) and 1 Tl at 3.36 Å [1 more Cl at 3.42 Å]", "Bi": "6 Cl (4 at 2.68 and 2 at 2.72 Å) [BiCl₆ octahedron]", "Cl1": "2 Bi at 2.68 Å (180° apart)", "Cl2": "1 Bi at 2.68 Å and 2 Tl at 3.29 Å", "Cl3": "1 Bi at 2.72 Å and 5 Tl (2 at 3.25, 2 at 3.65 and 1 at 3.67 Å)", "Cl4": "4 Tl (1 at 2.79, 2 at 3.05 and 1 at 3.06 Å)"}, "lowest_mixture_of_other_formulas": [{"formula": "Tl2BiCl5", "space_group": "Pnma", "share_of_atoms": 0.667, "formation_energy_eV_per_atom": -1.276, "structure_is_from": "Alexandria"}, {"formula": "TlCl", "space_group": "Pm-3m", "share_of_atoms": 0.333, "formation_energy_eV_per_atom": -1.214, "structure_is_from": "the Materials Project"}], "energy_above_that_mixture_meV_per_atom": 64}, "structure": {"cell": {"a": 19.53, "b": 5.357, "c": 7.191, "beta": 103.87}, "sites": [["Tl", "4i", 0.2983, 0, 0.7816], ["Tl", "4i", 0.4166, 0, 0.3668], ["Bi", "2a", 0, 0, 0], ["Cl", "2b", 0, 0.5, 0], ["Cl", "4i", 0.0765, 0, 0.3634], ["Cl", "4i", 0.124, 0, 0.8915], ["Cl", "4i", 0.2719, 0, 0.3449]], "relaxed_in": "r²SCAN+rVV10", "before_relaxation": {"source": "a calculated one from the Alexandria database", "space_group": "C2/m", "cell": {"a": 21.684, "b": 5.364, "c": 7.623, "beta": 107.75}, "sites": [["Tl", "4i", 0.3016, 0, 0.7528], ["Tl", "4i", 0.4136, 0, 0.3666], ["Bi", "2a", 0, 0, 0], ["Cl", "2b", 0, 0.5, 0], ["Cl", "4i", 0.0759, 0, 0.3567], ["Cl", "4i", 0.1102, 0, 0.898], ["Cl", "4i", 0.2775, 0, 0.3383]]}}, "notes_on_the_results": {"notes": ["DFT reaches this structure both by itself and after a learned potential has taken the relaxation's first steps. No distortion of lower symmetry was looked for, except any that an order of spins or orbitals brings, so the crystal may be unstable against one.", "Through its 6 Cl, Tl1 shares edges with 9 Tl, and corners with 3 Tl (Tl–Cl–Tl 91 to 169°) and 3 Bi. Through its 5 Cl, Tl2 shares edges with 5 Tl, and corners with 3 Tl (Tl–Cl–Tl 91 to 169°) and 4 Bi. Through its 6 Cl, Bi shares corners with 14 Tl and 2 Bi (Bi–Cl–Bi 180°).", "The strongest bonds, judged by their lengths, form layers and chains, and the shortest contact between those is Tl–Cl at 3.25 Å.", "No moments survive from a start with parallel spins.", "The band gap is indirect, from a point near k = (0, 0.44, 0) to the zone-boundary point k = (0.5, 0.5, −0.5). The least direct gap lies at a point near k = (0, 0.5, 0). Here k is in the reciprocal axes of the conventional cell."]}, "run_times": {"relaxation_and_ground_state": ["The learned potential PET-MAD, first guess at the structure, which DFT may not use (12 atoms): 9 s on 4 vCPUs (AMD EPYC).", "r²SCAN+rVV10 single point, 3 runs (12 atoms): from 10 s (25 k-points) to 26 s (36 k-points, spin-polarised) on 4 vCPUs (Intel Xeon), summing to 59 s.", "r²SCAN+rVV10 relaxation, 3 runs (12 atoms): from 9 s (25 k-points, 5 steps) to 16 s (36 k-points, 8 steps) on 16 vCPUs (Intel Xeon), summing to 35 s.", "r²SCAN+rVV10 relaxation (12 atoms, 15 k-points, 6 steps): 21 s on 4 vCPUs (Intel Xeon).", "r²SCAN+rVV10 single point with band energies, 2 runs (12 atoms, 36 k-points): 10 s (bands at 30 k-points) and 15 s (bands at 80 k-points) on 16 vCPUs (Intel Xeon).", "r²SCAN+rVV10 single point with band energies (12 atoms, 36 k-points, bands at 15 k-points): 18 s on 4 vCPUs (Intel Xeon).", "r²SCAN+rVV10+SOC single point with band energies, 2 runs (12 atoms, 25 k-points): 20 s (bands at 14 k-points) and 36 s (with a search for the band edges over many further k-points) on 16 vCPUs (Intel Xeon).", "Together these used 38 vCPU-minutes."]}}